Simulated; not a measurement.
{"formula": "Li3BrCl2", "space_group": "Fdd2", "property": "refractive index and optical absorption", "method": {"name": "r²SCAN by independent particles, moved to HSE06's gap, without excitons, local fields, phonons or spin–orbit coupling", "program": "dft", "known_error": "In our tests on 54 crystals with direct gaps over 1.2 eV, it missed the refractive index measured below the gap by 3% on average, while Abbe numbers were about a quarter too high, and absorption near the edge was often only half the measured."}, "notes": ["The onsets rest on HSE06's gap, which is too narrow in such halides, and leave out excitons, which lower a real edge and so take back part of that error. In our tests on five, that gap lay from 1.5 eV under the measured edge of absorption to 0.3 above it.", "The remaining notes are on the crystal's structure and ground state.", "The gap of a halide in r²SCAN is typically 25 to 35% too narrow, by our tests."], "caution": "Some of these results are doubtful; see the notes after them.", "structure": {"cell": {"a": 7.914, "b": 23.735, "c": 11.179}, "sites": [["Li", "16b", -0.0006, 0.2445, 0], ["Li", "16b", 0.0109, 0.4197, 0.9932], ["Li", "16b", 0.0114, 0.0825, 0.9891], ["Br", "16b", 0.0009, 0.1688, 0.3694], ["Cl", "8a", 0, 0, 0.3689], ["Cl", "8a", 0, 0, 0.8685], ["Cl", "16b", -0.0002, 0.1654, 0.8691]], "relaxed_in": "r²SCAN", "starting_structure": "a calculated one from the Alexandria database"}, "values": {"refractive_index_at_long_wavelengths": 1.61, "electronic_permittivity": 2.6, "refractive_index_at_589_nm": 1.63, "birefringence_at_long_wavelengths": 0.0, "birefringence_at_589_nm": 0.0, "abbe_number": 47, "onset_of_direct_absorption_at_1_per_μm_eV": 6.72, "onset_above_band_gap_eV": 0.09, "onset_of_direct_absorption_at_10_per_μm_eV": 7.36, "direct_absorption_at_589_nm_per_μm": 0, "efficiency_of_an_ideal_solar_cell_0.5_μm_thick_by_direct_absorption_percent": 0.0}, "ground_state": {"method": "r²SCAN", "program": "dft", "energy_above_hull_meV_per_atom": 8, "magnetic_order": "none"}, "notes_on_the_results": {"notes": ["Every transition is moved up by 0.58 eV, which makes the least direct gap 6.63 eV, as in HSE06. That is also its band gap.", "The transition across r²SCAN's least direct gap, at Γ, is allowed: its Kane energy 2|p|²/m is 1.15 eV, as a mean over polarisations (0.00 along a, 0.00 along b and 3.5 along c). Another strong transition lies only 0.11 eV higher, and isn't counted.", "Some polarisation reaches 1 per μm at 6.66 eV, and at 6.78 eV all of them do, a spread of 0.12 eV. By axis, it is first reached at 6.71 eV along a, 6.78 eV along b and 6.66 eV along c.", "Up to 14 eV, the mean ε₂, smoothed by 0.1 eV, has peaks of 4.1 at 9.4 eV and 5.9 at 11.4 eV.", "Spin–orbit coupling, which is left out, narrows the band gap by 0.08 eV, and may move the onsets by as much."]}, "run_times": {"this_property": ["HSE06 single point with band energies (24 atoms, 15 k-points, bands at 4 k-points): 22 s on 16 vCPUs (AMD EPYC).", "r²SCAN single point with independent-particle optics (24 atoms, 32 k-points, 166 bands, k·p interpolation between the k-points): 3.2 min on 4 vCPUs (Intel Xeon).", "r²SCAN single point with independent-particle optics (24 atoms, 32 k-points, 1 k-point for the optics, 64 empty bands): 63 s on 4 vCPUs (Intel Xeon).", "Together these used 23 vCPU-minutes."]}}